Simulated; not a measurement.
{"formula": "YMgPd", "space_group": "P-62m", "property": "electron–phonon coupling and superconductivity", "method": {"name": "Harmonic phonons and their coupling to the electrons by linear response in r²SCAN, without spin–orbit coupling, and then the isotropic Eliashberg equations, with an assumed μ* of 0.13, the conventional value (arXiv:cond-mat/9604124), which we take at the phonons' root mean square energy", "program": "dft", "known_error": "In our tests on 39 superconductors it gave 0.3 to 5.5 times the measured transition temperature, and typically 1.3 times, on 20 its λ was typically 1.5 times the value inferred from experiment, and a few metals that hardly superconduct, or don't, got transitions of up to 12 K."}, "notes": ["The mesh of phonons stands for a supercell 12 Å wide. The electrons' smearing of 0.4 eV, with which the phonons were calculated, can hide a weak charge-density wave. For the sums over the Fermi surface, the phonons and their coupling were interpolated onto a much denser mesh.", "Our own script gets the gap at 0 K, which is Δ and not 2Δ, from the isotropic transition by Mitrović's fit, the coherence length from that gap, and the penetration depth from λ and the plasma energy, as means over directions for a crystal without defects."], "caution": "Some of these results are doubtful; see the notes after them.", "structure": {"cell": {"a": 7.453, "c": 4.052}, "sites": [["Y", "3f", 0.4125, 0, 0], ["Mg", "3g", 0.7565, 0, 0.5], ["Pd", "1a", 0, 0, 0], ["Pd", "2d", "1/3", "2/3", 0.5]], "relaxed_in": "r²SCAN", "starting_structure": "a calculated one from the Materials Project"}, "values": {"electron_phonon_coupling_lambda": 0.66, "lambda_by_the_element_that_moves": {"Y": 0.28, "Mg": 0.08, "Pd": 0.3}, "three_lowest_branches_share_of_lambda_percent": 27, "most_strongly_coupled_share_of_the_zone_that_gives_half_of_lambda_percent": 38, "superconducting_temperature_K": 2.6, "superconducting_temperature_at_other_mu_star_K": {"0.10": 3.6, "0.16": 1.8}, "superconducting_temperature_anisotropic_K": 2.8, "superconducting_temperature_by_mcmillans_formula_K": 2.9, "superconducting_temperature_by_allen_and_dynes_formula_K": 3.0, "superconducting_gap_meV": 0.4, "gap_spread_percent": 28, "london_penetration_depth_nm": 76, "coherence_length_nm": 98, "sommerfeld_coefficient_with_phonon_enhancement_mJ_per_K2_per_mol_of_formula_units": 11, "states_of_both_spins_at_fermi_level_per_eV_per_atom": 0.94, "plasma_energy_eV": 3.3, "root_mean_square_fermi_speed_1e6_m_per_s": 0.31, "coupling_weighted_logarithmic_mean_phonon_energy_meV": 11, "coupling_weighted_root_mean_square_phonon_energy_meV": 14, "lambda_times_mean_square_phonon_energy_meV2": 130, "phonon_energy_below_which_half_of_lambda_lies_meV": 12, "highest_phonon_energy_meV": 35}, "ground_state": {"method": "r²SCAN", "program": "dft", "energy_above_hull_meV_per_atom": 0, "magnetic_order": "none"}, "notes_on_the_results": {"notes": ["The density of states is averaged over much less than 0.1 eV, and a mean over that range differs from it.", "The anisotropic transition temperature is from equations that let the gap vary over the Fermi surface, and follow the density of states away from the Fermi level. At a quarter of that temperature, the middle 90% of the states at the Fermi level have gaps of 0.36 to 0.48 meV, a spread of 28% of their mean.", "With an eighth of the points on the mesh for the Fermi surface, λ comes out within 1%, and the transition within 0.1 K. The full mesh's density of states is within 3% of the converged one. The phonons' own mesh wasn't refined. At q = (0, 0, 0.5) and q = (0.5, 0, 0.5) in the reciprocal axes of the cell that is given, where a distortion would double the primitive cell, the phonons are merely interpolated, so an instability there could be missed.", "The Fermi level lies on a narrow peak, where the density of states is 26% above its mean over about 0.2 eV either way. The smeared phonons don't feel that peak, and scattering would wash it out, so λ may be too high. Spin fluctuations are left out, and if they are strong here they would lower the transition, or remove it."]}, "run_times": {"this_property": ["r²SCAN single point, 2 runs (9 atoms): 6 s (54 k-points) and 16 s (588 k-points) on 4 vCPUs (AMD EPYC).", "r²SCAN relaxation (9 atoms, 225 k-points, 5 steps): 19 s on 4 vCPUs (AMD EPYC).", "r²SCAN relaxation (9 atoms, 588 k-points, 5 steps): 15 s on 16 vCPUs (AMD EPYC).", "r²SCAN DFPT electron–phonon coupling with its ground state, Boltzmann resistivity and Eliashberg equations (9 atoms, 324 k-points, 12-point q-mesh, 6,144-point fine k- and q-mesh): 17 min on 60 vCPUs (Intel Xeon).", "Together these used 17 vCPU-hours."]}}